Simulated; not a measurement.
{"formula": "Cu3PSe2S2", "space_group": "Pmn2_1", "property": "point defect", "of": {"defect": "F on Se's site", "site": ["Se", "2a", 0, 0.8241, 0.1311]}, "method": {"name": "DD-RSH-CAM supercell at one k-point, with the atoms held where r²SCAN left them after a search in PBEsol, and corrected for its size", "program": "VASP 6.6.1, with our DFT code for the band gap and the permittivities, and pydefect 0.10.1 for the correction", "known_error": "Seventeen donors' levels were 0.19 eV from measured ones on average, but the six deeper than 0.1 eV were 0.4 off and the worst 1.7."}, "notes": ["Charges from +1 to −1 were calculated, in a supercell of 64 atoms whose images lie 11.6 Å apart. There, at one mean-value k-point, away from Γ, VASP relaxed eleven defect structures with PBEsol, and then, with r²SCAN, the best at each charge that the defect held. A relaxation stops, often at its first step in the second functional, once it is predicted to gain under 4 meV more in the first or 8 meV in the second, and that gain is counted. One that runs out of steps may have up to 50 meV left. The size correction (after Kumagai and Oba) uses a static permittivity of 11.4 to 11.8 by axis. Of two sites it is on the one that is lowest at a charge of +1, by 0.08 eV in PBEsol. Its other charges were started only there, and on another site its levels may differ.", "Only the nearest neighbours are listed, so longer bonds may be left out.", "The remaining notes are on the crystal's structure and ground state.", "r²SCAN puts Cu's and Ag's filled d levels too high, so such a compound's gap is typically 0.6 to 1.1 eV too narrow, and can close."], "caution": "Some of these results are doubtful; see the notes after them.", "values": {"host_band_gap_eV": 1.77, "stable_charges": null, "transition_levels": [{"charges": "0/-1", "above_valence_band_eV": null, "below_conduction_band_eV": null}]}, "structure": {"cell": {"a": 7.371, "b": 6.509, "c": 6.238}, "sites": [["Cu", "2a", 0, 0.1721, 0], ["Cu", "4b", 0.2476, 0.3406, 0.4621], ["P", "2a", 0, 0.8188, 0.492], ["Se", "2a", 0, 0.1435, 0.6127], ["Se", "2a", 0, 0.8241, 0.1311], ["S", "4b", 0.2348, 0.6623, 0.6016]], "relaxed_in": "r²SCAN", "starting_structure": "a calculated one from the Materials Project"}, "ground_state": {"method": "r²SCAN", "program": "our DFT code", "energy_above_hull_meV_per_atom": 19, "magnetic_order": "none"}, "notes_on_the_results": {"notes": ["VASP then ran DD-RSH-CAM on two of the defect's structures and on the perfect cell, with the atoms held. Those are the states that were stable in r²SCAN or might become so, and the hybrid hasn't tested any other charge. The valence-band top is the perfect cell's highest level, moved by r²SCAN's step from its k-point to the true top, and the gap of 1.8 eV is DD-RSH-CAM's by our DFT code. DD-RSH-CAM's share of exact exchange falls from 100% at short range to 10% at long range, which is the inverse of the crystal's electronic permittivity, and is half way between at 0.4 Å. In our tests DD-RSH-CAM gives Cu₂O its measured gap, but makes those of CuCl, CuBr and CuI 0.5 to 0.8 eV too wide.", "As the Fermi level rises through the gap, the defect's charge seems to go from 0 to −1. (0/−1) isn't settled, and came out shallow: no deeper state of its hole was found, and a hydrogen-like model with a calculated band mass of 0.61 free-electron masses binds it by roughly 0.061 eV. No positive state was found to be stable in the gap.", "Counting from the valence-band top, the study from r²SCAN's energies, in HSE06's gap of 1.6 eV, has (0/−1) shallow, about 0.061 eV from the valence-band top by a hydrogen-like model. Not all of that study's levels are settled.", "At a charge of −1, it has 3 Cu at 2.09 to 2.14 Å, where Se had 1 P at 2.25 Å and 3 Cu at 2.40 Å (of which 1 P is now 2.90 Å away), and lies 0.8 Å off the site.", "In DD-RSH-CAM some of the charge is in a band at a charge of 0, so that state is left out.", "These further numbers aren't settled. A state at a charge of 0 isn't counted, since some of the charge is in a band. If it is counted, then by DD-RSH-CAM's own states, at 0 and −1, (0/−1) lies 0.17 eV above the valence-band top. The energy of so spread a hole depends on the cell. At its one k-point, the perfect crystal's highest filled level lies 0.15 eV below the valence-band top, and the hole gains up to 0.17 eV by exchange with itself.", "The study in r²SCAN has this doubt. By a count of its electrons it could be a donor, but no run at a positive charge gave a state that is counted. r²SCAN's valence band lies above HSE06's, and may cover a donor level. So any level near that band may be wrong, and a positive charge may be stable."]}, "run_times": {"this_property": ["Our DFT code, r²SCAN DFPT permittivity and Born charges with their ground state (16 atoms, 96 k-points, 504-point k-mesh for the density and further k-points of its own for the field's response): 3.9 min on 16 vCPUs (AMD EPYC).", "Our DFT code, RPA@r²SCAN dielectric matrix at one q-point with its ground state (16 atoms, 2 k-points, 1,248 empty bands, 150 eV screening cutoff): 22 s on 16 vCPUs (AMD EPYC).", "Our DFT code, DD-RSH-CAM single point (16 atoms, 54 k-points): 2.1 min on 16 vCPUs (Intel Xeon).", "Our DFT code, DD-RSH-CAM's screened stand-in single point with band energies (16 atoms, 54 k-points, bands at 3 k-points): 4.5 min on 16 vCPUs (Intel Xeon).", "Our DFT code, r²SCAN single point (16 atoms, 36 k-points): 16 s on 4 vCPUs (Intel Xeon Platinum 8488C).", "Our DFT code, HSE06 single point with band energies (16 atoms, 54 k-points, bands at 3 k-points): 4.8 min on 16 vCPUs (Intel Xeon).", "Our DFT code, r²SCAN single point with band energies (16 atoms, 64 k-points, bands at 4 k-points): 5 s on 16 vCPUs (AMD EPYC).", "Our DFT code, r²SCAN DFPT Γ-point phonons, permittivity and Born charges with their ground state (16 atoms, 96 k-points, 504-point k-mesh for the density and further k-points of its own for the field's response): 4.5 min on 16 vCPUs (AMD EPYC).", "pydefect, finite-size charge corrections, 11 runs: 2 to 3 s each on 4 vCPUs, summing to 23 s.", "Its runs, timed or not, include those on the perfect crystal, and the semilocal search for the defect's structures."]}}